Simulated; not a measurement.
{"formula": "Tl2Pb2NpO6", "space_group": "C2/m", "property": "relaxed structure and formation energy", "method": {"name": "r²SCAN", "program": "dft", "known_error": "On compounds of Pa to Cm in our tests, with or without rVV10, it missed over 50 measured formation enthalpies by 0.07 to 0.08 eV per atom and 147 volumes by 2.2% on average."}, "notes": ["A learned potential took the relaxation's first steps, and DFT finished it. No distortion of lower symmetry was looked for, except any that an order of spins or orbitals brings, so the crystal may be unstable against one.", "The values with spin–orbit coupling rest on a further run, with no atom moved and the spins started along c. All the others leave it out. With Pa to Cm we haven't tested the coupling's effect on the formation energy against measurement, and it can differ much between functionals and between programs.", "The hull is built from a list of measured and predicted phases of these elements, in the same method. Most of those were relaxed by a learned potential and then loosely by DFT, which in a few left the potential's cell as it was.", "In our tests the cohesive energies of Th to Cm missed by up to 1 eV per atom.", "Without spin–orbit coupling, which lowers free atoms of Tl, Pb, Bi and Po, the cohesive energy is too high.", "A label such as O1 counts that element's sites, in the structure's order.", "The formation energy is relative to hcp Tl, fcc Pb, α-Np and O₂ molecules.", "Our list of phases has no other structure of this formula, so none was compared.", "A partly filled 5f shell has several states in r²SCAN, and a calculation can end in one that is up to 0.1 eV per atom above the lowest, with another gap and another ranking of the magnetic orders.", "The moments on neptunium are the spins alone, without the orbital moment, which opposes the spin and is usually as large or larger. The real moments on neptunium, and their order, may be quite different, or they may vanish.", "Neptunium has no stable isotope, so this crystal is radioactive.", "With spin–orbit coupling a gap in r²SCAN is usually too narrow, so it needn't be nearer the real one than the gap without.", "r²SCAN can choose the wrong magnetic order, or give one to a crystal that really has none."], "caution": "Some of these results are doubtful; see the notes after them.", "structure": {"cell": {"a": 6.695, "b": 10.413, "c": 6.594, "beta": 104.44}, "sites": [["Tl", "4g", 0, 0.1773, 0], ["Pb", "4h", 0, 0.3309, 0.5], ["Np", "2c", 0, 0, 0.5], ["O", "4i", 0.1594, 0, 0.2811], ["O", "8j", 0.1864, 0.1521, 0.6592]], "relaxed_in": "r²SCAN", "before_relaxation": {"source": "a calculated one from the Alexandria database", "space_group": "C2/m", "cell": {"a": 6.675, "b": 10.568, "c": 6.724, "beta": 104.74}, "sites": [["Tl", "4g", 0, 0.1727, 0], ["Pb", "4h", 0, 0.331, 0.5], ["Np", "2c", 0, 0, 0.5], ["O", "4i", 0.1714, 0, 0.2904], ["O", "8j", 0.1871, 0.1492, 0.6616]]}}, "values": {"formation_energy_eV_per_atom": -1.74, "energy_above_hull_meV_per_atom": 68, "cohesive_energy_eV_per_atom": 4.58, "band_gap_eV": 1.95, "gap_is_direct": false, "least_direct_gap_eV": 2.02, "density_g_per_cm3": 8.63, "volume_Å3_per_atom": 20.24, "magnetic_order": "ferromagnetic", "kind_of_order_is_decided_in_this_method": false, "net_moment_μB_per_formula_unit": 1.0, "formation_energy_with_spin_orbit_eV_per_atom": -1.681, "band_gap_with_spin_orbit_eV": 1.67, "dimensions_of_bonding": 3, "is_polar": false, "nearest_neighbours_Å": {"Np–O": 2.0, "Pb–O": 2.34, "Tl–O": 2.65}, "neighbours": {"Tl": "4 O (2 at 2.65 and 2 at 2.84 Å) [TlO₄, all to one side, with angles of 64, 91, 108 and 169°; 2 more O at 3.20 Å]", "Pb": "6 O (2 at 2.34, 2 at 2.58 and 2 at 2.96 Å)", "Np": "6 O (2 at 2.00 and 4 at 2.12 Å) [NpO₆ octahedron, angles 84 to 96°]", "O1": "1 Np at 2.00 Å, 2 Tl at 2.65 Å and 2 Pb at 2.96 Å", "O2": "1 Np at 2.12 Å, 2 Pb at 2.34 and 2.58 Å and 1 Tl at 2.84 Å"}, "shortest_distances_of_other_pairs_Å": {"Pb–Np": 3.45, "Pb–Pb": 3.52, "Tl–Pb": 3.66, "Tl–Tl": 3.67, "Tl–Np": 3.78}, "lowest_mixture_of_other_formulas": [{"formula": "Tl4NpO5", "space_group": "I4/m", "share_of_atoms": 0.455, "formation_energy_eV_per_atom": -1.723, "structure_is_from": "Alexandria"}, {"formula": "PbO", "space_group": "P4/nmm", "share_of_atoms": 0.273, "formation_energy_eV_per_atom": -1.248, "structure_is_from": "the Materials Project"}, {"formula": "PbNpO4", "space_group": "Pbcm", "share_of_atoms": 0.273, "formation_energy_eV_per_atom": -2.509, "structure_is_by_analogy": true}], "energy_above_that_mixture_meV_per_atom": 68}, "notes_on_the_results": {"notes": ["Another state ties with parallel spins, which are shown by convention.", "The lowest orders that were compared lie within 1 meV per magnetic atom of each other, so in this method the crystal would order only below about 10 K, if at all, unless other pairs of spins couple more strongly.", "Through its 4 O, Tl shares edges with 1 Tl and 2 Np, and corners with 8 Pb. Through its 6 O, Pb shares edges with 3 Pb and 3 Np, and corners with 8 Tl. Through its 6 O, Np shares edges with 4 Tl and 6 Pb.", "The magnetic order is undecided, since the lowest states are too close to rank with confidence.", "The gap depends on the order: in r²SCAN and on the same k-points, another state, with opposed spins and no net moment, has a gap that is 0.09 eV wider.", "The band gap is indirect, from the zone-boundary point k = (0.5, 0.5, −0.5) to Γ. Both edges of the gap belong to the majority spin. The least direct gap within one spin lies at Γ. r²SCAN puts the filled 5f levels of neptunium too high and the empty ones too low, so the real gap may be much wider than r²SCAN's, as it was by 1.5 to 2 eV in our tests of three dioxides. Here k is in the reciprocal axes of the conventional cell."]}, "run_times": {"relaxation_and_ground_state": ["The learned potential PET-OMat, first guess at the structure, which DFT may not use (11 atoms): 7 s on 4 vCPUs (AMD EPYC).", "r²SCAN single point, 7 runs: from 17 s (11 atoms, 45 k-points, light settings) to 92 s (22 atoms, 24 k-points, spin-polarised, light settings) on 4 vCPUs (Intel Xeon), summing to 5.6 min.", "r²SCAN single point, 13 runs (spin-polarised): from 10 s to 77 s (both of those: 22 atoms, 32 k-points, light settings) on 16 vCPUs, summing to 6.3 min.", "r²SCAN relaxation (11 atoms, 45 k-points, spin-polarised, 9 steps): 73 s on 16 vCPUs (Intel Xeon).", "r²SCAN single point with band energies, 2 runs (11 atoms, 192 k-points, spin-polarised): 17 s (bands at 100 k-points) and 33 s (bands at 27 k-points) on 16 vCPUs.", "r²SCAN single point with band energies (11 atoms, 24 k-points, bands at 14 k-points, spin-polarised): 47 s on 4 vCPUs (Intel Xeon).", "r²SCAN+SOC single point with band energies, 2 runs (11 atoms, 24 k-points): 49 s (bands at 14 k-points) and 4.3 min (with a search for the band edges over many further k-points) on 16 vCPUs (Intel Xeon).", "Together these used 4.0 vCPU-hours."]}}